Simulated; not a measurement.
{"formula": "PtIn6Ge2O9", "space_group": "Fm-3m", "property": "point defect", "of": {"defect": "In on Pt's site"}, "method": {"name": "r²SCAN supercell at one k-point, searched from several starting structures in PBEsol, relaxed in VASP, given its energies by single points in our DFT code, corrected for its size, and set against HSE06's band edges", "program": "VASP 6.6.1 for the supercells' structures, with our DFT code for their energies, our DFT code for the band edges and the permittivity, and pydefect 0.10.1 for the correction", "known_error": "This sort of defect wasn't checked systematically, but donors' levels deeper than 0.1 eV were 0.4 eV from measured ones on average, and anion vacancies' 0.6 eV; formation energies were 0.5 eV off for Schottky and Frenkel pairs, nearly all in halides, and a like calculation of neutral oxygen vacancies was 0.8 eV off. All those tests but the oxygen vacancies' had VASP's energies for the supercells, and not our DFT code's. The cells weren't relaxed again in our DFT code, which would usually change the energies only slightly. A capture's relaxation and emission peak are more sensitive to that."}, "notes": ["The remaining notes are on the crystal's structure and ground state.", "The gap of an oxide of Zn, Cd, In or tetravalent Sn in r²SCAN is often half the real one."], "structure": {"cell": {"a": 10.1}, "sites": [["Pt", "4a", 0, 0, 0], ["In", "24e", 0.2615, 0, 0], ["Ge", "8c", 0.25, 0.25, 0.25], ["O", "4b", 0.5, 0.5, 0.5], ["O", "32f", 0.3504, 0.3504, 0.3504]], "relaxed_in": "r²SCAN", "starting_structure": "a measured one from the Crystallography Open Database"}, "values": {"host_band_gap_eV": 2.55, "stable_charges": [3, 2, 1, 0, -1], "transition_levels": [{"charges": "+3/+2", "above_valence_band_eV": 1.29, "below_conduction_band_eV": 1.25}, {"charges": "+2/+1", "above_valence_band_eV": 1.39, "below_conduction_band_eV": 1.15}, {"charges": "+1/0", "above_valence_band_eV": 1.88, "below_conduction_band_eV": 0.67}, {"charges": "0/-1", "above_valence_band_eV": 1.99, "below_conduction_band_eV": 0.56}], "formation_energy_with_fermi_level_at_valence_band_top_eV": {"+3": -1.35, "+2": -0.06, "+1": 1.33, "0": 3.21, "-1": 5.2}, "formation_energy_with_fermi_level_in_mid_gap_eV": 2.46, "growth_for_these_energies": {"favours_the_defect": "most", "chemical_potentials_from_elements_at_0_K_eV": {"In": -0.21, "Pt": -1.5}, "in_equilibrium_with": ["elemental Ge", "solid In₂O₃ from the Materials Project", "solid PtIn₈O₈ (structure by analogy)"]}, "opposite_growth": {"chemical_potentials_from_elements_at_0_K_eV": {"In": -0.89, "Pt": -0.45}, "in_equilibrium_with": ["solid In₂O₃ from the Materials Project", "solid In₂Ge₂O₇ from the Materials Project", "solid Pt₃In₂Ge (structure by analogy)"], "adds_to_formation_energy_eV": 1.73}, "unpaired_electrons": {"+3": 0, "+2": 1, "+1": 2, "0": 1, "-1": 0}, "capture_of_a_carrier": {"charge_before": -1, "captures": "hole", "zero_phonon_line_eV": 1.99, "relaxation_energy_eV": 0.35, "mean_phonon_energy_meV": 52, "huang_rhys_factor": null, "classical_barrier_to_nonradiative_capture_eV": null, "emission_peak_if_radiative_eV": 1.64, "emission_width_at_300_K_eV": 0.36}}, "ground_state": {"method": "r²SCAN", "program": "our DFT code", "energy_above_hull_meV_per_atom": 0, "magnetic_order": "none"}, "notes_on_the_results": {"notes": ["Charges from +3 to −1 were calculated, in a supercell of 72 atoms whose images lie 10.1 Å apart. There, at one mean-value k-point, away from Γ, VASP relaxed 14 defect structures with PBEsol, and then, with r²SCAN, the best at each charge that the defect held. A relaxation stops, often at its first step in the second functional, once it is predicted to gain under 4 meV more in the first or 8 meV in the second, and that gain is counted. One that runs out of steps may have up to 50 meV left. The size correction (after Kumagai and Oba) uses a static permittivity of 18.4.", "Aligned by the mean electrostatic potential, HSE06's valence-band top lies 0.32 eV below r²SCAN's, and its conduction-band bottom 0.22 eV above r²SCAN's, whose gap is 2.01 eV with the supercell's settings. These values leave out spin–orbit coupling, which narrows the ground state's gap by 0.09 eV. Unless it is said below, a deep level stays put while those edges move, so its depth changes by that edge's shift.", "The formation energies and levels are from single points in our DFT code with r²SCAN, at the same k-point, on the structures that VASP relaxed: the perfect cell's and the defect's at charges of +3, +2, +1, 0 and −1. The elements' energies are our DFT code's too, as the chemical potentials are. The structures, the spins, the orbitals that decide which states count and the relaxation that follows a capture are VASP's. So are r²SCAN's own gap and band edges above, and the energy by which the perfect crystal traps a carrier, which therefore compares only roughly with the energies here.", "At a charge of −1, it has 6 In at 2.78 Å, where Pt had 6 In at 2.64 Å. At a charge of 0, with one unpaired electron and 44% of the atoms' spin on two In, it has 6 In at 2.80 Å, where Pt had 6 In at 2.64 Å. At a charge of +1, with two unpaired electrons and 64% of the atoms' spin on six In, it has 6 In at 2.80 Å, where Pt had 6 In at 2.64 Å. At a charge of +2, with one unpaired electron and 59% of the atoms' spin on four In, it has 6 In at 2.82 Å, where Pt had 6 In at 2.64 Å. At a charge of +3, it has 6 In at 2.83 Å, where Pt had 6 In at 2.64 Å.", "At a charge of −1 the defect can capture a hole from the valence-band top, which frees 1.99 eV. The atoms then move, by 0.9 amu^½ Å in mass-weighted distance, and give 0.35 eV to phonons, so the emission peaks at 1.64 eV. Of that relaxation, 0.20 eV is the correction for the cell's size, mostly for the ions' polarisation beyond it. The motion and its forces are only those within the cell. By the forces that set off that motion, the phonons' mean energy is 52 meV. That makes the band 0.32 eV wide at half its height in the cold, and 0.36 eV at 300 K. The classical barrier to capture and the Huang–Rhys factor are too sensitive to the small forces that were left on the initial structure to be given. Any error in HSE06's gap passes into these energies. Stiff modes rule the phonons' mean energy, so a Huang–Rhys factor made from it would be a lower bound. The hole is taken from its band's edge, though by this method it first traps itself in this crystal, by perhaps 0.28 eV, which would lower the zero-phonon line by as much. In our tests in GaN, this method's emission peaks were 0.15 to 0.9 eV too low.", "O₂ is taken as no richer than at 1000 K and 1 bar, and all else is at 0 K. With the Fermi level less than 0.45 eV above the valence-band top its energy is below zero, so it would form until it had pushed the Fermi level back.", "The charges +2 and 0 are stable by 0.05 eV at most, which is within this method's error, so they may not all be stable. Each charge's spin was chosen at a k-point that splits degenerate levels, and in PBEsol unless another came close there, so a higher one may be the true one. This In has no valence electron left to give once the defect's charge is −1, so at +3 the further holes are on the host's atoms. Only the nearest neighbours are listed, so longer bonds may be left out. In such a compound of Pt, HSE06's gap may be too wide as well as too narrow, and the levels' depths err with it. The edges' error also passes into the formation energies of charged states, and of those with a shallow or localised carrier."]}, "run_times": {"this_property": ["Our DFT code, r²SCAN single point (18 atoms, 4×4×4 k-mesh): 7 s on 4 vCPUs (AMD EPYC 9R45).", "Our DFT code, HSE06 single point with band energies (18 atoms, 4×4×4 k-mesh, bands at 1 k-point): 59 s on 16 vCPUs (AMD EPYC).", "Our DFT code, r²SCAN single point with band energies (18 atoms, 4×4×4 k-mesh, bands at 4 k-points): 13 s on 4 vCPUs (Intel Xeon Platinum 8259CL).", "Our DFT code, r²SCAN DFPT Γ-point phonons, permittivity and Born charges with their ground state (18 atoms, 4×4×4 k-mesh, further k-points of its own for the field's response): 40 s on 16 vCPUs (AMD EPYC).", "pydefect, finite-size charge corrections, 17 runs: 2 to 4 s each on 4 vCPUs, summing to 39 s.", "Our DFT code, r²SCAN single point, 6 runs (72 atoms, 1 k-point): from 27 s (charged cell) to 64 s (spin-polarised, charged cell) on 4 vCPUs (Intel Xeon), summing to 4.3 min.", "Its runs, timed or not, include those on the perfect crystal, and any on an element, but not those behind its hull of competing phases."]}}